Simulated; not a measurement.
{"material": "amorphous Y₀.₇B₀.₃O₁.₅ on GaN", "family": "amorphous insulators on GaN and silicon carbide", "design": {"channel": "GaN", "host": "Y", "guest": "B", "share": 0.3, "nitrogen": 0}, "what": "one periodic stack of amorphous Y₀.₇B₀.₃O₁.₅ and GaN(0001), with two interfaces", "formula": "Ga120Y31B13H18N120O75", "method": "Quenched from the melt with the learned potential PET-MAD, and partly relaxed in r²SCAN with the channel's inner planes held. The barriers use this stack's line-up, HSE06 edges for the channel, and dielectric-dependent PBE0 edges for the vibrating glass. The channel is two mirrored halves, whose backs are capped with hydrogen and face each other across a gap.", "check_against_measurements": {"summary": "Barriers for holes were compared with 18 photoemission values from three groups, mostly of simple oxides on GaN. A change of insulator within one group's values was 0.63 eV off, against 1.03 eV for predicting no change, but among the metal oxides alone it was hardly better than predicting no change. Barriers for electrons failed the same check (1.6 eV off, no better than no change), and oxynitrides, the interface's own dipole and the other properties are unchecked.", "properties": {"barrier for holes": {"bar": "missed, with an error in a change of 0.63 eV, where 0.5 was allowed and predicting no change gives 1.03", "least_change_taken_as_resolved": "0.65 eV"}}, "failed": {"barrier for electrons": "an error in a change of 1.63 eV, against a bar of 0.50 and 1.60 for predicting no change"}}, "known_limit": "Against 12 measured cases on GaN and SiC, ten of this method's conduction edges were within about 0.8 eV, as often high as low. MgO's was about 3 eV too low, and that of an oxide of Al and Ti 1.5 eV too high. So a change in the barrier for electrons between insulators was no better than predicting none.", "caveats": ["By our own rule, a cell is partly crystallised if its cations' strongest Bragg peak is over half a perfect crystal's. Glassy ones have 0.15 to 0.4 of it, and some lie between.", "The hybrid's gaps of these glasses can miss those of real films by about 2 eV either way. Silica's is 9.9 eV against a measured 8.9 (Afanas'ev and Stesmans, 2000), and MgO's barriers on GaN are 2.3 eV for holes and 0.1 for electrons, against a measured 1.2 and 2.8 (Supardan and colleagues, 2019)."], "quench_ps": 13.8, "partly_crystallised": false, "strongest_bragg_peak_of_the_cations": 0.22, "barriers_ev": {"electrons": 2.19, "holes": 1.146}, "r2scan_gap_at_one_k_point_ev": 2.417, "largest_force_left_ev_angstrom": 0.094, "structure_from_learned_potential": {"lattice_angstrom": [[9.567, 5.524, 0.0], [-9.567, 5.524, 0.0], [0.0, 0.0, 46.145]], "sites_fractional": [["Ga", 0.9971, 0.4989, 0.6097], ["Ga", 0.1607, 0.8294, 0.6083], ["Ga", 0.0031, 0.0019, 0.6096], ["Ga", 0.1671, 0.3299, 0.608], ["Ga", 0.328, 0.6627, 0.5975], ["Ga", 0.3337, 0.1621, 0.6091], ["Ga", 0.4966, 0.5047, 0.6066], ["Ga", 0.674, 0.8345, 0.6064], ["Ga", 0.4961, 0.9914, 0.6089], ["Ga", 0.6624, 0.3315, 0.6098], ["Ga", 0.8312, 0.6674, 0.6106], ["Ga", 0.8286, 0.1623, 0.6062], ["N", 0.1612, 0.6633, 0.5931], ["N", 0.3314, 0.9939, 0.5943], ["N", 0.1692, 0.1655, 0.5941], ["N", 0.3277, 0.4958, 0.5919], ["N", 0.5002, 0.8284, 0.5934], ["N", 0.4969, 0.3344, 0.595], ["N", 0.6681, 0.6657, 0.5933], ["N", 0.8371, 0.0009, 0.5931], ["N", 0.659, 0.1625, 0.5944], ["N", 0.8307, 0.499, 0.5956], ["N", 0.9962, 0.8317, 0.5946], ["N", 0.9996, 0.333, 0.5947], ["Ga", 0.1628, 0.6663, 0.5505], ["Ga", 0.333, 0.9994, 0.5522], ["Ga", 0.1669, 0.1657, 0.5522], ["Ga", 0.3327, 0.4968, 0.5499], ["Ga", 0.5027, 0.8356, 0.5505], ["Ga", 0.4996, 0.3327, 0.5524], ["Ga", 0.6679, 0.6665, 0.5516], ["Ga", 0.8351, 0.0007, 0.5514], ["Ga", 0.6655, 0.1668, 0.5521], ["Ga", 0.8325, 0.5001, 0.5529], ["Ga", 0.9986, 0.8332, 0.5525], ["Ga", 0.0004, 0.3339, 0.5523], ["N", 0.0, 0.5, 0.5379], ["N", 0.1667, 0.8333, 0.5379], ["N", 0.0, 0.0, 0.5379], ["N", 0.1667, 0.3333, 0.5379], ["N", 0.3333, 0.6667, 0.5379], ["N", 0.3333, 0.1667, 0.5379], ["N", 0.5, 0.5, 0.5379], ["N", 0.6667, 0.8333, 0.5379], ["N", 0.5, 0.0, 0.5379], ["N", 0.6667, 0.3333, 0.5379], ["N", 0.8333, 0.6667, 0.5379], ["N", 0.8333, 0.1667, 0.5379], ["Ga", 0.0, 0.5, 0.4955], ["Ga", 0.1667, 0.8333, 0.4955], ["Ga", 0.0, 0.0, 0.4955], ["Ga", 0.1667, 0.3333, 0.4955], ["Ga", 0.3333, 0.6667, 0.4955], ["Ga", 0.3333, 0.1667, 0.4955], ["Ga", 0.5, 0.5, 0.4955], ["Ga", 0.6667, 0.8333, 0.4955], ["Ga", 0.5, 0.0, 0.4955], ["Ga", 0.6667, 0.3333, 0.4955], ["Ga", 0.8333, 0.6667, 0.4955], ["Ga", 0.8333, 0.1667, 0.4955], ["N", 0.1667, 0.6667, 0.4816], ["N", 0.3333, 1.0, 0.4816], ["N", 0.1667, 0.1667, 0.4816], ["N", 0.3333, 0.5, 0.4816], ["N", 0.5, 0.8333, 0.4816], ["N", 0.5, 0.3333, 0.4816], ["N", 0.6667, 0.6667, 0.4816], ["N", 0.8333, 1.0, 0.4816], ["N", 0.6667, 0.1667, 0.4816], ["N", 0.8333, 0.5, 0.4816], ["N", 0.0, 0.8333, 0.4816], ["N", 1.0, 0.3333, 0.4816], ["Ga", 0.1667, 0.6667, 0.4392], ["Ga", 0.3333, 1.0, 0.4392], ["Ga", 0.1667, 0.1667, 0.4392], ["Ga", 0.3333, 0.5, 0.4392], ["Ga", 0.5, 0.8333, 0.4392], ["Ga", 0.5, 0.3333, 0.4392], ["Ga", 0.6667, 0.6667, 0.4392], ["Ga", 0.8333, 1.0, 0.4392], ["Ga", 0.6667, 0.1667, 0.4392], ["Ga", 0.8333, 0.5, 0.4392], ["Ga", 0.0, 0.8333, 0.4392], ["Ga", 1.0, 0.3333, 0.4392], ["N", 0.0, 0.5, 0.4253], ["N", 0.1667, 0.8333, 0.4253], ["N", 0.0, 0.0, 0.4253], ["N", 0.1667, 0.3333, 0.4253], ["N", 0.3333, 0.6667, 0.4253], ["N", 0.3333, 0.1667, 0.4253], ["N", 0.5, 0.5, 0.4253], ["N", 0.6667, 0.8333, 0.4253], ["N", 0.5, 0.0, 0.4253], ["N", 0.6667, 0.3333, 0.4253], ["N", 0.8333, 0.6667, 0.4253], ["N", 0.8333, 0.1667, 0.4253], ["Ga", 0.0, 0.5, 0.3829], ["Ga", 0.1667, 0.8333, 0.3829], ["Ga", 0.0, 0.0, 0.3829], ["Ga", 0.1667, 0.3333, 0.3829], ["Ga", 0.3333, 0.6667, 0.3829], ["Ga", 0.3333, 0.1667, 0.3829], ["Ga", 0.5, 0.5, 0.3829], ["Ga", 0.6667, 0.8333, 0.3829], ["Ga", 0.5, 0.0, 0.3829], ["Ga", 0.6667, 0.3333, 0.3829], ["Ga", 0.8333, 0.6667, 0.3829], ["Ga", 0.8333, 0.1667, 0.3829], ["N", 0.1667, 0.6667, 0.369], ["N", 0.3333, 1.0, 0.369], ["N", 0.1667, 0.1667, 0.369], ["N", 0.3333, 0.5, 0.369], ["N", 0.5, 0.8333, 0.369], ["N", 0.5, 0.3333, 0.369], ["N", 0.6667, 0.6667, 0.369], ["N", 0.8333, 1.0, 0.369], ["N", 0.6667, 0.1667, 0.369], ["N", 0.8333, 0.5, 0.369], ["N", 0.0, 0.8333, 0.369], ["N", 1.0, 0.3333, 0.369], ["H", 0.3333, 1.0, 0.3469], ["H", 0.1667, 0.1667, 0.3469], ["H", 0.3333, 0.5, 0.3469], ["H", 0.5, 0.8333, 0.3469], ["H", 0.6667, 0.6667, 0.3469], ["H", 0.6667, 0.1667, 0.3469], ["H", 0.8333, 0.5, 0.3469], ["H", 0.0, 0.8333, 0.3469], ["H", 1.0, 0.3333, 0.3469], ["Ga", 0.002, 0.5043, 0.0014], ["Ga", 0.1669, 0.8381, 0.9992], ["Ga", 0.0029, 0.0037, 0.0012], ["Ga", 0.1658, 0.3331, 0.0075], ["Ga", 0.3338, 0.672, 0.9951], ["Ga", 0.335, 0.1681, 0.0004], ["Ga", 0.5023, 0.5033, 0.9975], ["Ga", 0.6671, 0.8324, 0.9996], ["Ga", 0.5033, 0.0059, 0.9966], ["Ga", 0.671, 0.337, 0.0038], ["Ga", 0.8313, 0.6647, 0.0011], ["Ga", 0.8304, 0.1658, 0.0021], ["N", 0.1709, 0.6715, 0.013], ["N", 0.3356, 0.0013, 0.0135], ["N", 0.1702, 0.1694, 0.0157], ["N", 0.3336, 0.5042, 0.0119], ["N", 0.4992, 0.8351, 0.0116], ["N", 0.5017, 0.338, 0.0136], ["N", 0.6649, 0.6657, 0.0141], ["N", 0.8332, 0.9999, 0.0146], ["N", 0.6651, 0.1676, 0.0149], ["N", 0.8367, 0.5031, 0.0158], ["N", 0.9976, 0.8331, 0.0137], ["N", 0.9996, 0.3347, 0.0148], ["Ga", 0.1686, 0.6683, 0.0555], ["Ga", 0.3343, 0.9997, 0.0556], ["Ga", 0.1673, 0.1654, 0.0577], ["Ga", 0.3361, 0.5036, 0.056], ["Ga", 0.4996, 0.834, 0.0547], ["Ga", 0.4997, 0.3344, 0.0561], ["Ga", 0.6665, 0.6667, 0.0561], ["Ga", 0.8329, 0.9991, 0.0564], ["Ga", 0.6651, 0.1655, 0.0567], ["Ga", 0.834, 0.501, 0.0573], ["Ga", 1.0, 0.8328, 0.0561], ["Ga", 0.9984, 0.3335, 0.0574], ["N", 0.0, 0.5, 0.0702], ["N", 0.1667, 0.8333, 0.0702], ["N", 0.0, 0.0, 0.0702], ["N", 0.1667, 0.3333, 0.0702], ["N", 0.3333, 0.6667, 0.0702], ["N", 0.3333, 0.1667, 0.0702], ["N", 0.5, 0.5, 0.0702], ["N", 0.6667, 0.8333, 0.0702], ["N", 0.5, 0.0, 0.0702], ["N", 0.6667, 0.3333, 0.0702], ["N", 0.8333, 0.6667, 0.0702], ["N", 0.8333, 0.1667, 0.0702], ["Ga", 0.0, 0.5, 0.1126], ["Ga", 0.1667, 0.8333, 0.1126], ["Ga", 0.0, 0.0, 0.1126], ["Ga", 0.1667, 0.3333, 0.1126], ["Ga", 0.3333, 0.6667, 0.1126], ["Ga", 0.3333, 0.1667, 0.1126], ["Ga", 0.5, 0.5, 0.1126], ["Ga", 0.6667, 0.8333, 0.1126], ["Ga", 0.5, 0.0, 0.1126], ["Ga", 0.6667, 0.3333, 0.1126], ["Ga", 0.8333, 0.6667, 0.1126], ["Ga", 0.8333, 0.1667, 0.1126], ["N", 0.1667, 0.6667, 0.1264], ["N", 0.3333, 1.0, 0.1264], ["N", 0.1667, 0.1667, 0.1264], ["N", 0.3333, 0.5, 0.1264], ["N", 0.5, 0.8333, 0.1264], ["N", 0.5, 0.3333, 0.1264], ["N", 0.6667, 0.6667, 0.1264], ["N", 0.8333, 1.0, 0.1264], ["N", 0.6667, 0.1667, 0.1264], ["N", 0.8333, 0.5, 0.1264], ["N", 0.0, 0.8333, 0.1264], ["N", 1.0, 0.3333, 0.1264], ["Ga", 0.1667, 0.6667, 0.1688], ["Ga", 0.3333, 1.0, 0.1688], ["Ga", 0.1667, 0.1667, 0.1688], ["Ga", 0.3333, 0.5, 0.1688], ["Ga", 0.5, 0.8333, 0.1688], ["Ga", 0.5, 0.3333, 0.1688], ["Ga", 0.6667, 0.6667, 0.1688], ["Ga", 0.8333, 1.0, 0.1688], ["Ga", 0.6667, 0.1667, 0.1688], ["Ga", 0.8333, 0.5, 0.1688], ["Ga", 0.0, 0.8333, 0.1688], ["Ga", 1.0, 0.3333, 0.1688], ["N", 0.0, 0.5, 0.1827], ["N", 0.1667, 0.8333, 0.1827], ["N", 0.0, 0.0, 0.1827], ["N", 0.1667, 0.3333, 0.1827], ["N", 0.3333, 0.6667, 0.1827], ["N", 0.3333, 0.1667, 0.1827], ["N", 0.5, 0.5, 0.1827], ["N", 0.6667, 0.8333, 0.1827], ["N", 0.5, 0.0, 0.1827], ["N", 0.6667, 0.3333, 0.1827], ["N", 0.8333, 0.6667, 0.1827], ["N", 0.8333, 0.1667, 0.1827], ["Ga", 0.0, 0.5, 0.2251], ["Ga", 0.1667, 0.8333, 0.2251], ["Ga", 0.0, 0.0, 0.2251], ["Ga", 0.1667, 0.3333, 0.2251], ["Ga", 0.3333, 0.6667, 0.2251], ["Ga", 0.3333, 0.1667, 0.2251], ["Ga", 0.5, 0.5, 0.2251], ["Ga", 0.6667, 0.8333, 0.2251], ["Ga", 0.5, 0.0, 0.2251], ["Ga", 0.6667, 0.3333, 0.2251], ["Ga", 0.8333, 0.6667, 0.2251], ["Ga", 0.8333, 0.1667, 0.2251], ["N", 0.1667, 0.6667, 0.239], ["N", 0.3333, 1.0, 0.239], ["N", 0.1667, 0.1667, 0.239], ["N", 0.3333, 0.5, 0.239], ["N", 0.5, 0.8333, 0.239], ["N", 0.5, 0.3333, 0.239], ["N", 0.6667, 0.6667, 0.239], ["N", 0.8333, 1.0, 0.239], ["N", 0.6667, 0.1667, 0.239], ["N", 0.8333, 0.5, 0.239], ["N", 0.0, 0.8333, 0.239], ["N", 1.0, 0.3333, 0.239], ["H", 0.3333, 1.0, 0.2611], ["H", 0.1667, 0.1667, 0.2611], ["H", 0.3333, 0.5, 0.2611], ["H", 0.5, 0.8333, 0.2611], ["H", 0.6667, 0.6667, 0.2611], ["H", 0.6667, 0.1667, 0.2611], ["H", 0.8333, 0.5, 0.2611], ["H", 0.0, 0.8333, 0.2611], ["H", 1.0, 0.3333, 0.2611], ["O", 0.8175, 0.1658, 0.6453], ["Y", 0.4526, 0.2835, 0.8231], ["O", 0.0989, 0.696, 0.7958], ["Y", 0.3099, 0.9504, 0.6734], ["O", 0.6607, 0.2413, 0.8919], ["O", 0.6799, 0.8037, 0.8383], ["Y", 0.8422, 0.879, 0.6778], ["Y", 0.8702, 0.3347, 0.934], ["O", 0.6112, 0.7627, 0.7464], ["Y", 0.9926, 0.3166, 0.6678], ["Y", 0.5722, 0.9382, 0.7371], ["O", 0.0298, 0.0396, 0.9629], ["B", 0.7272, 0.4882, 0.9493], ["B", 0.8892, 0.099, 0.7175], ["O", 0.325, 0.6702, 0.9541], ["O", 0.3555, 0.2836, 0.9097], ["O", 0.7702, 0.5277, 0.7031], ["Y", 0.6785, 0.6896, 0.9251], ["Y", 0.2807, 0.9255, 0.8692], ["Y", 0.6404, 0.6258, 0.7749], ["O", 0.1458, 0.7953, 0.6469], ["O", 0.2448, 0.7478, 0.8384], ["O", 0.7685, 0.3185, 0.7874], ["B", 0.0566, 0.2885, 0.9062], ["O", 0.2848, 0.7325, 0.8967], ["Y", 0.4789, 0.8786, 0.9221], ["O", 0.629, 0.4635, 0.8452], ["O", 0.1284, 0.9084, 0.7507], ["O", 0.6815, 0.8474, 0.6457], ["Y", 0.8533, 0.0186, 0.9388], ["O", 0.6429, 0.3258, 0.6496], ["Y", 0.3804, 0.0838, 0.7439], ["O", 0.3328, 0.1704, 0.9614], ["B", 0.5646, 0.1355, 0.8738], ["O", 0.5524, 0.0047, 0.8735], ["O", 0.0086, 0.1587, 0.6999], ["O", 0.4456, 0.5263, 0.7377], ["O", 0.8412, 0.2984, 0.6993], ["O", 0.9553, 0.5156, 0.8453], ["O", 0.33, 0.1344, 0.6484], ["O", 0.1804, 0.3346, 0.6477], ["O", 0.3793, 0.894, 0.7586], ["O", 0.5, 0.5147, 0.9577], ["O", 0.6893, 0.4706, 0.921], ["Y", 0.0977, 0.2114, 0.8447], ["Y", 0.1654, 0.0112, 0.9314], ["B", 0.5258, 0.6746, 0.7225], ["O", 0.6079, 0.6754, 0.697], ["Y", 0.1294, 0.6741, 0.9325], ["O", 0.5217, 0.0328, 0.9572], ["Y", 0.5238, 0.5756, 0.8521], ["O", 0.3442, 0.3306, 0.8589], ["B", 0.6405, 0.2316, 0.7756], ["O", 0.9291, 0.8871, 0.9155], ["O", 0.6391, 0.1651, 0.7504], ["O", 0.1522, 0.3643, 0.8854], ["O", 0.9245, 0.1764, 0.9001], ["O", 0.9551, 0.5611, 0.7323], ["O", 0.4083, 0.3582, 0.6994], ["O", 0.4858, 0.9505, 0.6484], ["B", 0.398, 0.3882, 0.7278], ["Y", 0.6064, 0.4876, 0.6729], ["O", 0.9788, 0.8388, 0.7056], ["O", 0.8256, 0.6938, 0.8849], ["Y", 0.1475, 0.5567, 0.8663], ["O", 0.762, 0.0024, 0.7043], ["O", 0.8945, 0.2051, 0.8378], ["O", 0.1697, 0.4245, 0.8253], ["O", 0.4719, 0.1497, 0.8562], ["B", 0.114, 0.8954, 0.7183], ["O", 0.1799, 0.9079, 0.8229], ["Y", 0.5007, 0.2145, 0.9322], ["O", 0.6829, 0.8312, 0.9602], ["Y", 0.8846, 0.3279, 0.7441], ["O", 0.1932, 0.1827, 0.8037], ["O", 0.8927, 0.1329, 0.7458], ["O", 0.818, 0.6695, 0.6509], ["Y", 0.1751, 0.7048, 0.7522], ["O", 0.0893, 0.3308, 0.9344], ["O", 0.5143, 0.2114, 0.785], ["B", 0.1733, 0.7787, 0.8181], ["O", 0.2203, 0.036, 0.7066], ["O", 0.4318, 0.7249, 0.7122], ["O", 0.3377, 0.2874, 0.7485], ["O", 0.8229, 0.1675, 0.9629], ["O", 0.0153, 0.014, 0.649], ["Y", 0.331, 0.4655, 0.9285], ["O", 0.6945, 0.3609, 0.9627], ["Y", 0.7571, 0.0154, 0.8645], ["Y", 0.2545, 0.3899, 0.7816], ["O", 0.4618, 0.4924, 0.8043], ["O", 0.076, 0.8107, 0.8964], ["O", 0.0061, 0.504, 0.6495], ["O", 0.4828, 0.5467, 0.6444], ["O", 0.7938, 0.6188, 0.9612], ["Y", 0.487, 0.726, 0.6657], ["O", 0.4867, 0.0425, 0.7052], ["O", 0.1521, 0.843, 0.9597], ["O", 0.3633, 0.0134, 0.912], ["O", 0.0981, 0.4505, 0.7659], ["O", 0.4885, 0.6002, 0.898], ["Y", 0.7922, 0.482, 0.8747], ["O", 0.7482, 0.541, 0.7542], ["O", 0.1935, 0.1054, 0.8783], ["O", 0.8236, 0.7972, 0.7994], ["O", 0.6818, 0.8991, 0.906], ["O", 0.1712, 0.7975, 0.7084], ["O", 0.9239, 0.9714, 0.8355], ["B", 0.9446, 0.7977, 0.8973], ["Y", 0.9814, 0.6533, 0.6796], ["Y", 0.2012, 0.1834, 0.6764], ["O", 0.9833, 0.5017, 0.9024], ["B", 0.3025, 0.24, 0.8824], ["O", 0.9934, 0.5041, 0.9622], ["Y", 0.9649, 0.3983, 0.8112], ["B", 0.8224, 0.5477, 0.7306], ["Y", 0.6573, 0.1603, 0.6739], ["Y", 0.0575, 0.9508, 0.7929], ["B", 0.8079, 0.8542, 0.8247]]}, "structure_after_r2scan": {"lattice_angstrom": [[9.567, 5.524, 0.0], [-9.567, 5.524, 0.0], [0.0, 0.0, 46.145]], "sites_fractional": [["Ga", 0.9979, 0.5006, 0.6094], ["Ga", 0.1603, 0.8305, 0.6081], ["Ga", 0.0026, 0.0029, 0.6095], ["Ga", 0.1667, 0.331, 0.6081], ["Ga", 0.3286, 0.6638, 0.5978], ["Ga", 0.3333, 0.1642, 0.6091], ["Ga", 0.4966, 0.5062, 0.6071], ["Ga", 0.6735, 0.8352, 0.6061], ["Ga", 0.4963, 0.9924, 0.6085], ["Ga", 0.6624, 0.3326, 0.6101], ["Ga", 0.831, 0.6682, 0.6105], ["Ga", 0.83, 0.1647, 0.6061], ["N", 0.1621, 0.6651, 0.5931], ["N", 0.3314, 0.9958, 0.5945], ["N", 0.1688, 0.1667, 0.5941], ["N", 0.328, 0.4966, 0.5922], ["N", 0.5006, 0.8296, 0.5931], ["N", 0.4973, 0.336, 0.5952], ["N", 0.6679, 0.6663, 0.5932], ["N", 0.8372, 0.0026, 0.5931], ["N", 0.6596, 0.164, 0.5945], ["N", 0.8309, 0.5, 0.5957], ["N", 0.9959, 0.8328, 0.5946], ["N", 0.0004, 0.3351, 0.5944], ["Ga", 0.163, 0.6665, 0.5507], ["Ga", 0.333, 0.9998, 0.5523], ["Ga", 0.1668, 0.166, 0.5522], ["Ga", 0.3326, 0.4968, 0.5502], ["Ga", 0.5026, 0.8356, 0.5505], ["Ga", 0.4997, 0.3331, 0.5527], ["Ga", 0.6679, 0.6664, 0.5517], ["Ga", 0.8353, 0.001, 0.5515], ["Ga", 0.6655, 0.1671, 0.5522], ["Ga", 0.8324, 0.5002, 0.553], ["Ga", 0.9983, 0.8333, 0.5525], ["Ga", 0.0006, 0.3342, 0.5522], ["N", 0.0, 0.5, 0.5379], ["N", 0.1667, 0.8333, 0.5379], ["N", 0.0, 0.0, 0.5379], ["N", 0.1667, 0.3333, 0.5379], ["N", 0.3333, 0.6667, 0.5379], ["N", 0.3333, 0.1667, 0.5379], ["N", 0.5, 0.5, 0.5379], ["N", 0.6667, 0.8333, 0.5379], ["N", 0.5, 0.0, 0.5379], ["N", 0.6667, 0.3333, 0.5379], ["N", 0.8333, 0.6667, 0.5379], ["N", 0.8333, 0.1667, 0.5379], ["Ga", 0.0, 0.5, 0.4955], ["Ga", 0.1667, 0.8333, 0.4955], ["Ga", 0.0, 0.0, 0.4955], ["Ga", 0.1667, 0.3333, 0.4955], ["Ga", 0.3333, 0.6667, 0.4955], ["Ga", 0.3333, 0.1667, 0.4955], ["Ga", 0.5, 0.5, 0.4955], ["Ga", 0.6667, 0.8333, 0.4955], ["Ga", 0.5, 0.0, 0.4955], ["Ga", 0.6667, 0.3333, 0.4955], ["Ga", 0.8333, 0.6667, 0.4955], ["Ga", 0.8333, 0.1667, 0.4955], ["N", 0.1667, 0.6667, 0.4816], ["N", 0.3333, 1.0, 0.4816], ["N", 0.1667, 0.1667, 0.4816], ["N", 0.3333, 0.5, 0.4816], ["N", 0.5, 0.8333, 0.4816], ["N", 0.5, 0.3333, 0.4816], ["N", 0.6667, 0.6667, 0.4816], ["N", 0.8333, 1.0, 0.4816], ["N", 0.6667, 0.1667, 0.4816], ["N", 0.8333, 0.5, 0.4816], ["N", 0.0, 0.8333, 0.4816], ["N", 1.0, 0.3333, 0.4816], ["Ga", 0.1667, 0.6667, 0.4392], ["Ga", 0.3333, 1.0, 0.4392], ["Ga", 0.1667, 0.1667, 0.4392], ["Ga", 0.3333, 0.5, 0.4392], ["Ga", 0.5, 0.8333, 0.4392], ["Ga", 0.5, 0.3333, 0.4392], ["Ga", 0.6667, 0.6667, 0.4392], ["Ga", 0.8333, 1.0, 0.4392], ["Ga", 0.6667, 0.1667, 0.4392], ["Ga", 0.8333, 0.5, 0.4392], ["Ga", 0.0, 0.8333, 0.4392], ["Ga", 1.0, 0.3333, 0.4392], ["N", 0.0, 0.5, 0.4253], ["N", 0.1667, 0.8333, 0.4253], ["N", 0.0, 0.0, 0.4253], ["N", 0.1667, 0.3333, 0.4253], ["N", 0.3333, 0.6667, 0.4253], ["N", 0.3333, 0.1667, 0.4253], ["N", 0.5, 0.5, 0.4253], ["N", 0.6667, 0.8333, 0.4253], ["N", 0.5, 0.0, 0.4253], ["N", 0.6667, 0.3333, 0.4253], ["N", 0.8333, 0.6667, 0.4253], ["N", 0.8333, 0.1667, 0.4253], ["Ga", 0.0, 0.5, 0.3829], ["Ga", 0.1667, 0.8333, 0.3829], ["Ga", 0.0, 0.0, 0.3829], ["Ga", 0.1667, 0.3333, 0.3829], ["Ga", 0.3333, 0.6667, 0.3829], ["Ga", 0.3333, 0.1667, 0.3829], ["Ga", 0.5, 0.5, 0.3829], ["Ga", 0.6667, 0.8333, 0.3829], ["Ga", 0.5, 0.0, 0.3829], ["Ga", 0.6667, 0.3333, 0.3829], ["Ga", 0.8333, 0.6667, 0.3829], ["Ga", 0.8333, 0.1667, 0.3829], ["N", 0.1667, 0.6667, 0.369], ["N", 0.3333, 1.0, 0.369], ["N", 0.1667, 0.1667, 0.369], ["N", 0.3333, 0.5, 0.369], ["N", 0.5, 0.8333, 0.369], ["N", 0.5, 0.3333, 0.369], ["N", 0.6667, 0.6667, 0.369], ["N", 0.8333, 1.0, 0.369], ["N", 0.6667, 0.1667, 0.369], ["N", 0.8333, 0.5, 0.369], ["N", 0.0, 0.8333, 0.369], ["N", 1.0, 0.3333, 0.369], ["H", 0.3333, 1.0, 0.3469], ["H", 0.1667, 0.1667, 0.3469], ["H", 0.3333, 0.5, 0.3469], ["H", 0.5, 0.8333, 0.3469], ["H", 0.6667, 0.6667, 0.3469], ["H", 0.6667, 0.1667, 0.3469], ["H", 0.8333, 0.5, 0.3469], ["H", 0.0, 0.8333, 0.3469], ["H", 1.0, 0.3333, 0.3469], ["Ga", 0.0029, 0.5034, 0.0009], ["Ga", 0.1678, 0.8363, 0.9993], ["Ga", 0.0047, 0.0028, 0.0015], ["Ga", 0.1662, 0.3319, 0.0068], ["Ga", 0.3355, 0.671, 0.9955], ["Ga", 0.3366, 0.167, 0.0006], ["Ga", 0.504, 0.5022, 0.9977], ["Ga", 0.6686, 0.8313, 0.9998], ["Ga", 0.5043, 0.0042, 0.9974], ["Ga", 0.6724, 0.3362, 0.0038], ["Ga", 0.8323, 0.6636, 0.0012], ["Ga", 0.8314, 0.1652, 0.0017], ["N", 0.1718, 0.6699, 0.013], ["N", 0.3362, 0.9997, 0.0138], ["N", 0.1719, 0.1693, 0.0157], ["N", 0.3347, 0.5029, 0.0119], ["N", 0.5009, 0.8339, 0.0121], ["N", 0.5033, 0.3371, 0.0138], ["N", 0.6664, 0.6647, 0.0143], ["N", 0.835, 0.9998, 0.0145], ["N", 0.6668, 0.1672, 0.015], ["N", 0.8384, 0.5026, 0.0159], ["N", 0.9988, 0.8319, 0.0139], ["N", 0.0005, 0.3341, 0.0146], ["Ga", 0.1685, 0.668, 0.0554], ["Ga", 0.3342, 0.9994, 0.0557], ["Ga", 0.1675, 0.1658, 0.0576], ["Ga", 0.3358, 0.5031, 0.0558], ["Ga", 0.4997, 0.8337, 0.0548], ["Ga", 0.4999, 0.3343, 0.0561], ["Ga", 0.6666, 0.6665, 0.0561], ["Ga", 0.833, 0.9992, 0.0563], ["Ga", 0.6654, 0.1655, 0.0567], ["Ga", 0.8343, 0.501, 0.0572], ["Ga", 1.0, 0.8326, 0.0561], ["Ga", 0.9986, 0.3335, 0.0571], ["N", 0.0, 0.5, 0.0702], ["N", 0.1667, 0.8333, 0.0702], ["N", 0.0, 0.0, 0.0702], ["N", 0.1667, 0.3333, 0.0702], ["N", 0.3333, 0.6667, 0.0702], ["N", 0.3333, 0.1667, 0.0702], ["N", 0.5, 0.5, 0.0702], ["N", 0.6667, 0.8333, 0.0702], ["N", 0.5, 0.0, 0.0702], ["N", 0.6667, 0.3333, 0.0702], ["N", 0.8333, 0.6667, 0.0702], ["N", 0.8333, 0.1667, 0.0702], ["Ga", 0.0, 0.5, 0.1126], ["Ga", 0.1667, 0.8333, 0.1126], ["Ga", 0.0, 0.0, 0.1126], ["Ga", 0.1667, 0.3333, 0.1126], ["Ga", 0.3333, 0.6667, 0.1126], ["Ga", 0.3333, 0.1667, 0.1126], ["Ga", 0.5, 0.5, 0.1126], ["Ga", 0.6667, 0.8333, 0.1126], ["Ga", 0.5, 0.0, 0.1126], ["Ga", 0.6667, 0.3333, 0.1126], ["Ga", 0.8333, 0.6667, 0.1126], ["Ga", 0.8333, 0.1667, 0.1126], ["N", 0.1667, 0.6667, 0.1264], ["N", 0.3333, 1.0, 0.1264], ["N", 0.1667, 0.1667, 0.1264], ["N", 0.3333, 0.5, 0.1264], ["N", 0.5, 0.8333, 0.1264], ["N", 0.5, 0.3333, 0.1264], ["N", 0.6667, 0.6667, 0.1264], ["N", 0.8333, 1.0, 0.1264], ["N", 0.6667, 0.1667, 0.1264], ["N", 0.8333, 0.5, 0.1264], ["N", 0.0, 0.8333, 0.1264], ["N", 1.0, 0.3333, 0.1264], ["Ga", 0.1667, 0.6667, 0.1688], ["Ga", 0.3333, 1.0, 0.1688], ["Ga", 0.1667, 0.1667, 0.1688], ["Ga", 0.3333, 0.5, 0.1688], ["Ga", 0.5, 0.8333, 0.1688], ["Ga", 0.5, 0.3333, 0.1688], ["Ga", 0.6667, 0.6667, 0.1688], ["Ga", 0.8333, 1.0, 0.1688], ["Ga", 0.6667, 0.1667, 0.1688], ["Ga", 0.8333, 0.5, 0.1688], ["Ga", 0.0, 0.8333, 0.1688], ["Ga", 1.0, 0.3333, 0.1688], ["N", 0.0, 0.5, 0.1827], ["N", 0.1667, 0.8333, 0.1827], ["N", 0.0, 0.0, 0.1827], ["N", 0.1667, 0.3333, 0.1827], ["N", 0.3333, 0.6667, 0.1827], ["N", 0.3333, 0.1667, 0.1827], ["N", 0.5, 0.5, 0.1827], ["N", 0.6667, 0.8333, 0.1827], ["N", 0.5, 0.0, 0.1827], ["N", 0.6667, 0.3333, 0.1827], ["N", 0.8333, 0.6667, 0.1827], ["N", 0.8333, 0.1667, 0.1827], ["Ga", 0.0, 0.5, 0.2251], ["Ga", 0.1667, 0.8333, 0.2251], ["Ga", 0.0, 0.0, 0.2251], ["Ga", 0.1667, 0.3333, 0.2251], ["Ga", 0.3333, 0.6667, 0.2251], ["Ga", 0.3333, 0.1667, 0.2251], ["Ga", 0.5, 0.5, 0.2251], ["Ga", 0.6667, 0.8333, 0.2251], ["Ga", 0.5, 0.0, 0.2251], ["Ga", 0.6667, 0.3333, 0.2251], ["Ga", 0.8333, 0.6667, 0.2251], ["Ga", 0.8333, 0.1667, 0.2251], ["N", 0.1667, 0.6667, 0.239], ["N", 0.3333, 1.0, 0.239], ["N", 0.1667, 0.1667, 0.239], ["N", 0.3333, 0.5, 0.239], ["N", 0.5, 0.8333, 0.239], ["N", 0.5, 0.3333, 0.239], ["N", 0.6667, 0.6667, 0.239], ["N", 0.8333, 1.0, 0.239], ["N", 0.6667, 0.1667, 0.239], ["N", 0.8333, 0.5, 0.239], ["N", 0.0, 0.8333, 0.239], ["N", 1.0, 0.3333, 0.239], ["H", 0.3333, 1.0, 0.2611], ["H", 0.1667, 0.1667, 0.2611], ["H", 0.3333, 0.5, 0.2611], ["H", 0.5, 0.8333, 0.2611], ["H", 0.6667, 0.6667, 0.2611], ["H", 0.6667, 0.1667, 0.2611], ["H", 0.8333, 0.5, 0.2611], ["H", 0.0, 0.8333, 0.2611], ["H", 1.0, 0.3333, 0.2611], ["O", 0.8246, 0.1754, 0.645], ["Y", 0.4535, 0.2722, 0.825], ["O", 0.1077, 0.7418, 0.7955], ["Y", 0.3116, 0.9573, 0.6725], ["O", 0.6759, 0.2368, 0.8939], ["O", 0.6851, 0.7943, 0.8385], ["Y", 0.8408, 0.8791, 0.6772], ["Y", 0.8742, 0.3307, 0.9331], ["O", 0.6174, 0.7688, 0.7468], ["Y", 0.995, 0.3255, 0.6685], ["Y", 0.5799, 0.9481, 0.7369], ["O", 0.0346, 0.0366, 0.9633], ["B", 0.7339, 0.486, 0.9495], ["B", 0.8642, 0.094, 0.7146], ["O", 0.3299, 0.6701, 0.9546], ["O", 0.3699, 0.286, 0.9105], ["O", 0.773, 0.534, 0.7035], ["Y", 0.6854, 0.6865, 0.9251], ["Y", 0.2959, 0.9213, 0.871], ["Y", 0.64, 0.6244, 0.7749], ["O", 0.1439, 0.8011, 0.6468], ["O", 0.2466, 0.7452, 0.8373], ["O", 0.7561, 0.2982, 0.7896], ["B", 0.0646, 0.2856, 0.9074], ["O", 0.2931, 0.7285, 0.8965], ["Y", 0.485, 0.8716, 0.9238], ["O", 0.6325, 0.4542, 0.8458], ["O", 0.1313, 0.9126, 0.7497], ["O", 0.6824, 0.8483, 0.6451], ["Y", 0.8584, 0.0145, 0.9394], ["O", 0.6433, 0.3271, 0.6499], ["Y", 0.3845, 0.0948, 0.7424], ["O", 0.3373, 0.1663, 0.9617], ["B", 0.5774, 0.1331, 0.8758], ["O", 0.5596, 0.9997, 0.8752], ["O", 0.9929, 0.1526, 0.7004], ["O", 0.452, 0.5321, 0.7377], ["O", 0.841, 0.3025, 0.6993], ["O", 0.9574, 0.5022, 0.844], ["O", 0.327, 0.1405, 0.6485], ["O", 0.1774, 0.3355, 0.6478], ["O", 0.3851, 0.9048, 0.7582], ["O", 0.504, 0.511, 0.958], ["O", 0.6996, 0.469, 0.921], ["Y", 0.1015, 0.1983, 0.847], ["Y", 0.1698, 0.0064, 0.932], ["B", 0.5312, 0.6806, 0.7229], ["O", 0.6127, 0.6805, 0.6972], ["Y", 0.1354, 0.6707, 0.932], ["O", 0.5263, 0.0281, 0.9582], ["Y", 0.5289, 0.5673, 0.8523], ["O", 0.348, 0.3249, 0.8598], ["B", 0.6309, 0.2287, 0.7758], ["O", 0.9336, 0.8811, 0.916], ["O", 0.6309, 0.182, 0.7481], ["O", 0.159, 0.3614, 0.8863], ["O", 0.9336, 0.1714, 0.9012], ["O", 0.9581, 0.5655, 0.7331], ["O", 0.4069, 0.3616, 0.6995], ["O", 0.4858, 0.9529, 0.6479], ["B", 0.3992, 0.3934, 0.7279], ["Y", 0.6066, 0.489, 0.6733], ["O", 0.9792, 0.8428, 0.7053], ["O", 0.8342, 0.6903, 0.8846], ["Y", 0.152, 0.5506, 0.865], ["O", 0.7433, 0.0018, 0.6987], ["O", 0.8926, 0.181, 0.8394], ["O", 0.1666, 0.4112, 0.8273], ["O", 0.4852, 0.1511, 0.859], ["B", 0.1149, 0.9014, 0.7174], ["O", 0.2138, 0.935, 0.8265], ["Y", 0.5069, 0.211, 0.9329], ["O", 0.6852, 0.8277, 0.9606], ["Y", 0.8749, 0.3287, 0.7448], ["O", 0.1925, 0.1745, 0.8049], ["O", 0.8443, 0.1126, 0.743], ["O", 0.8177, 0.671, 0.6508], ["Y", 0.1782, 0.7271, 0.7521], ["O", 0.0978, 0.3298, 0.9354], ["O", 0.5037, 0.2027, 0.7857], ["B", 0.1908, 0.8015, 0.8191], ["O", 0.2193, 0.0401, 0.7059], ["O", 0.4375, 0.7308, 0.7128], ["O", 0.3378, 0.292, 0.7486], ["O", 0.8276, 0.1657, 0.9627], ["O", 0.0139, 0.0155, 0.6489], ["Y", 0.3377, 0.4634, 0.9283], ["O", 0.6979, 0.3583, 0.9632], ["Y", 0.7575, 0.9973, 0.8655], ["Y", 0.2508, 0.3799, 0.7841], ["O", 0.464, 0.4883, 0.8052], ["O", 0.0838, 0.8081, 0.8967], ["O", 0.0099, 0.5102, 0.6492], ["O", 0.4835, 0.5496, 0.6449], ["O", 0.7974, 0.6165, 0.9615], ["Y", 0.4912, 0.7319, 0.6664], ["O", 0.4855, 0.0456, 0.7045], ["O", 0.1538, 0.8366, 0.9599], ["O", 0.3692, 0.008, 0.9138], ["O", 0.0767, 0.417, 0.7694], ["O", 0.4957, 0.5976, 0.8981], ["Y", 0.8006, 0.4789, 0.8744], ["O", 0.7461, 0.5339, 0.7548], ["O", 0.199, 0.1045, 0.8811], ["O", 0.8291, 0.7914, 0.7993], ["O", 0.6865, 0.8905, 0.9071], ["O", 0.1729, 0.8029, 0.7074], ["O", 0.9317, 0.9557, 0.8373], ["B", 0.9518, 0.794, 0.8974], ["Y", 0.9822, 0.657, 0.6793], ["Y", 0.1942, 0.1836, 0.6765], ["O", 0.9911, 0.4989, 0.9016], ["B", 0.3104, 0.2385, 0.8839], ["O", 0.9955, 0.5018, 0.9617], ["Y", 0.9508, 0.3615, 0.8129], ["B", 0.8239, 0.5497, 0.731], ["Y", 0.659, 0.1583, 0.6737], ["Y", 0.0669, 0.9381, 0.7947], ["B", 0.8149, 0.8446, 0.8253]]}, "definitions": "The barrier for holes is the channel's valence edge less the insulator's, and that for electrons is the insulator's conduction edge less the channel's. By our own rule, the glass's valence edge passes over one filled level for every 20 anions, which in oxides usually puts it 0.2 to 0.7 eV under the highest, and with nitrogen can put it further. Its conduction edge passes over up to as many empty levels that are spread over fewer than ten atoms.", "run_times": ["r²SCAN and HSE06 on the channel's crystal (4 atoms): 11 s on 16 vCPUs (Intel Xeon).", "melt, quench and vibrations of the glass with PET-MAD, 6 runs (100 atoms): 1,463 to 1,581 s each on 4 vCPUs (AMD EPYC).", "r²SCAN relaxation of the glass in the DFT code, 6 runs (100 atoms): 143 to 268 s each on 16 vCPUs (AMD EPYC).", "levels of the glass in the DFT code, once with HSE06 and twice with dielectric-dependent PBE0, 6 runs (100 atoms): 179 to 656 s each on 16 vCPUs (AMD EPYC, Intel Xeon).", "melt and quench of the insulator on the channel with PET-MAD, 10 runs (287 atoms): 721 to 3,861 s each on 16 vCPUs (AMD EPYC, Intel Xeon).", "r²SCAN relaxation of the stack in the DFT code, 10 runs (377 atoms): 347 to 742 s each on 16 vCPUs (AMD EPYC, Intel Xeon)."]}